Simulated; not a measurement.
{"formula": "Hf2FePt9", "space_group": "P4/mmm", "property": "magnetocrystalline anisotropy and orbital moments", "method": {"name": "r²SCAN with spin–orbit coupling, in the projected form, by second variation, summed by tetrahedra", "program": "dft", "known_error": "On 20 ferromagnetic metals in our tests, given their measured structures and orders, it had the measured easy direction for 16 and the anisotropy constant within a factor of two for 10, but another order can reverse its sign. r²SCAN has no unique form for spins that can tilt. On 60 random magnets with small cells, in the DFT code but with smearing, older PAW data and coarser k-meshes, the spin–orbit part in its multicollinear form, which we trust less, differed from the projected form's by a median of 21%, and had the other sign for 6. In the projected form, second variation came within 10% of self-consistent runs for 56 of the 58 of those that had both."}, "notes": ["In the calculated order, spins are opposed in half of the Fe–Fe pairs at 3.97 Å and in all at 5.62 Å. The real crystal's pattern can be another.", "With so heavy an element, second variation can be a third off a self-consistent result.", "The anisotropy is for 0 K, and includes the dipolar energy. We haven't tested the orbital moments against measurements.", "An element's sites are numbered as they come in the structure.", "The remaining notes are on the crystal's structure and ground state.", "r²SCAN can give a metal moments that are too large, or that the real one lacks, and can choose the wrong order."], "values": {"anisotropy_constant_MJ_per_m3": 0.15, "anisotropy_energy_meV_per_magnetic_atom": 0.18, "easy_axis": "a", "hard_axis": "b", "direction_is_clear_of_the_k_point_error": true, "orbital_moments_μB": {"spins along a": {"Fe": 0.056, "Pt4": 0.017}, "spins along c": {"Fe": 0.06, "Pt4": 0.014}}}, "structure": {"cell": {"a": 3.972, "c": 11.88}, "sites": [["Hf", "2g", 0, 0, 0.3279], ["Fe", "1a", 0, 0, 0], ["Pt", "1c", 0.5, 0.5, 0], ["Pt", "2e", 0, 0.5, 0.5], ["Pt", "2h", 0.5, 0.5, 0.3313], ["Pt", "4i", 0, 0.5, 0.1618]], "relaxed_in": "r²SCAN", "starting_structure": "a calculated one from the Alexandria database"}, "ground_state": {"method": "r²SCAN", "program": "dft", "energy_above_hull_meV_per_atom": 0, "magnetic_order": "antiferromagnetic"}, "notes_on_the_results": {"notes": ["Spin–orbit coupling is added to the collinear state by second variation. In r²SCAN the spin moments within atomic spheres are Fe ±3.68; Pt4 ±0.06 and 0.00 μB.", "The easiest direction is a. Spins along c cost 0.178 meV per magnetic atom more, and along b, the hardest, 0.223. The barrier between the first two is K = 0.152 MJ/m³, to within about 0.021 from the k-points and how they are summed. The order has less symmetry than the crystal, and this is for the domain whose spins are reversed by the shortest step along b and kept by that along a.", "In meV per magnetic atom, the energy along c less that along a is made of +0.206 from spin–orbit coupling in second variation with smearing, −0.049 from removing the smearing and +0.021 from the dipolar fields between the atoms (without a sample's shape). Half the change in each element's spin–orbit energy is Hf −0.040, Fe −0.150, Pt +0.331. That splits what two elements cause together equally between them, and would add up to the first part if second order were exact.", "Orbital moments are means over a site's atoms, projected on orthogonalised (Löwdin) atomic orbitals, in second variation, and positive where parallel to the atom's spin.", "The dipolar part is summed over the spin density of the run without spin–orbit coupling. It leaves out each atom's field on itself, taking an atom to be all the points that lie nearest to it.", "In its projected form, r²SCAN sees the spin density only along the direction that is being tested, so a tilt of the spins away from that direction has no exchange field.", "By the DFT code's own check, second variation's spin–orbit part may be off even in sign, through terms of higher order in the coupling or too coarse a k-mesh.", "The finest k-mesh has 1,200 points. The directions' energies are summed on it by tetrahedra, which have no smearing but converge more slowly with the k-mesh. The density, the spin and orbital moments and the elements' shares have a Gaussian smearing of 0.1 eV. The PAW data and the cutoff, of 627 eV, are the defaults of the DFT code."]}, "run_times": {"this_property": ["r²SCAN single point (24 atoms, 150 k-points, spin-polarised): 8.8 min on 16 vCPUs (Intel Xeon).", "NumPy and SciPy, dipolar sum over the spin density: 56 s on 16 vCPUs (Intel Xeon).", "r²SCAN single point with force-theorem magnetic anisotropy, continued from the converged state (24 atoms, 150 k-points, 1,200-point k-mesh for the non-self-consistent bands, spin-polarised): 51 min on 16 vCPUs (Intel Xeon).", "Together these used 16 vCPU-hours."]}}